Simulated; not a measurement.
{"series": "Capture at the (+1/0) level of F_O in α-Al₂O₃, alone and with a neighbouring defect", "what_changes": "the neighbour", "about": "These values are gathered from the members' own records, and the series may have further members that aren't given here. A pair of members is compared in the methods that have both. The methods disagree on it if two put it in opposite orders, each by more than any stated margin, and it's otherwise too close to tell if one is within that margin. Signs are counted likewise. A percentage is null where the mean size is within the margin. Agreement between methods doesn't show that they're right.", "quantities": [{"quantity": "the level above the valence band, in eV", "methods_and_checks": ["DFT, in supercells of 120 to 224 sites, with the screened hybrid HSE06, r²SCAN with 1/ε∞ of exact exchange (DD-r²SCAN), the middle-range hybrid HISS and plain r²SCAN. Each has its own band edges and its own curves, along the line between the two charges' minima. A small v is a vacancy. HSE06's levels passed their lab check, missing 55 measured ones, mostly in Si, Ge and GaN, by 0.13 eV on average (10% of the gap), while HISS's and r²SCAN's failed it. HSE06's differences within a host missed by 0.14 eV, nearly their own mean size, its only three in oxides were about 0.4 eV too shallow, and no gate oxide or silicon nitride was checked."], "members": [{"member": "F_O", "note": "0 is never the stable charge. It's outside the gap in r²SCAN.", "HSE06": 8.05, "DD-r²SCAN": 9.21, "HISS": 8.9, "r²SCAN": 7.26}, {"member": "F_O–v_Al", "note": "Its own record has further notes.", "HSE06": 1.08, "DD-r²SCAN": 1.75, "HISS": 1.57}, {"member": "F_O–v_O", "note": "Its own record has further notes."}, {"member": "F_O–H_i", "note": "+1 is never the stable charge. Its own record has further notes.", "HSE06": 3.95, "DD-r²SCAN": 5.11, "HISS": 4.64, "r²SCAN": 3.24}, {"member": "C_Al–F_O", "note": "Its own record has further notes. In C_Al–F_O(+1), C has left its site. In C_Al–F_O(0), C has left its site.", "HSE06": 4.72, "DD-r²SCAN": 5.97, "HISS": 5.5, "r²SCAN": 3.95}, {"member": "C_O–F_O", "note": "Its own record has further notes.", "HSE06": 3.07, "DD-r²SCAN": 4.2, "HISS": 3.74, "r²SCAN": 2.33}, {"member": "F_O–O_i", "note": "0 is never the stable charge if another defect of the same atoms counts at -1. Its own record has further notes. In F_O–O_i(0), F has left its site.", "HSE06": 3.27, "DD-r²SCAN": 4.23, "HISS": 4.0, "r²SCAN": 2.19}, {"member": "F_O–F_O", "note": "+1 is never the stable charge.", "HSE06": 6.28, "DD-r²SCAN": 7.55, "HISS": 7.09, "r²SCAN": 5.63}, {"member": "F_O–Mg_Al", "HSE06": 0.31, "DD-r²SCAN": 1.33}, {"member": "Ca_Al–F_O", "HSE06": 0.69, "DD-r²SCAN": 1.62, "HISS": 1.1}, {"member": "F_O–Zn_Al", "DD-r²SCAN": 1.58, "HISS": 1.05}, {"member": "F_O–Ge_Al", "note": "+1 is never the stable charge.", "HSE06": 4.35, "DD-r²SCAN": 5.53, "HISS": 5.02, "r²SCAN": 3.6}, {"member": "F_O–Zr_Al", "note": "Its own record has further notes.", "HSE06": 6.49, "DD-r²SCAN": 7.73, "HISS": 7.31, "r²SCAN": 5.72}]}, {"quantity": "the mean of the two charges' relaxation energies, in eV", "methods_and_checks": ["DFT, in supercells of 120 to 224 sites, with the screened hybrid HSE06, r²SCAN with 1/ε∞ of exact exchange (DD-r²SCAN), the middle-range hybrid HISS and plain r²SCAN. Each has its own band edges and its own curves, along the line between the two charges' minima. A small v is a vacancy. These missed their lab check: 20 in HSE06, mostly in GaN, were too large by 0.17 eV on average (53% of their mean), as an offset and not a factor, though changes within a host were good to 28%."], "members": [{"member": "F_O", "note": "0 is never the stable charge. HSE06's, DD-r²SCAN's, HISS's and r²SCAN's rest on an extended curve."}, {"member": "F_O–v_Al", "note": "Its own record has further notes. r²SCAN's rests on an extended curve.", "HSE06": 3.11, "DD-r²SCAN": 3.5, "HISS": 3.73}, {"member": "F_O–v_O", "note": "Its own record has further notes. r²SCAN's rests on an extended curve."}, {"member": "F_O–H_i", "note": "+1 is never the stable charge. Its own record has further notes.", "HSE06": 2.85, "DD-r²SCAN": 3.06, "HISS": 3.09, "r²SCAN": 2.77}, {"member": "C_Al–F_O", "note": "Its own record has further notes. In C_Al–F_O(+1), C has left its site. In C_Al–F_O(0), C has left its site.", "DD-r²SCAN": 2.89, "HISS": 2.87, "r²SCAN": 2.66}, {"member": "C_O–F_O", "note": "Its own record has further notes.", "HSE06": 1.43, "DD-r²SCAN": 1.54, "HISS": 1.55, "r²SCAN": 1.38}, {"member": "F_O–O_i", "note": "0 is never the stable charge if another defect of the same atoms counts at -1. Its own record has further notes. In F_O–O_i(0), F has left its site. HSE06's, DD-r²SCAN's, HISS's and r²SCAN's rest on an extended curve.", "HSE06": 4.75, "DD-r²SCAN": 5.23, "HISS": 5.39, "r²SCAN": 4.08}, {"member": "F_O–F_O", "note": "+1 is never the stable charge.", "HSE06": 1.75, "DD-r²SCAN": 1.88, "HISS": 1.93, "r²SCAN": 1.69}, {"member": "F_O–Mg_Al", "note": "HSE06's, DD-r²SCAN's and HISS's rest on an extended curve.", "HSE06": 1.31, "DD-r²SCAN": 1.63, "HISS": 1.61}, {"member": "Ca_Al–F_O", "note": "HSE06's and r²SCAN's rest on an extended curve.", "HSE06": 1.43, "DD-r²SCAN": 1.68, "HISS": 1.67}, {"member": "F_O–Zn_Al", "note": "r²SCAN's rests on an extended curve.", "HSE06": 1.08, "DD-r²SCAN": 1.47}, {"member": "F_O–Ge_Al", "note": "+1 is never the stable charge.", "HSE06": 1.77, "DD-r²SCAN": 1.91, "HISS": 1.92}, {"member": "F_O–Zr_Al", "note": "Its own record has further notes.", "HSE06": 1.6, "DD-r²SCAN": 1.67, "HISS": 1.69, "r²SCAN": 1.51}]}, {"quantity": "the classical barrier to capturing an electron, in eV, where the level is in the gap and the curves give one under 2.5", "methods_and_checks": ["DFT, in supercells of 120 to 224 sites, with the screened hybrid HSE06, r²SCAN with 1/ε∞ of exact exchange (DD-r²SCAN), the middle-range hybrid HISS and plain r²SCAN. Each has its own band edges and its own curves, along the line between the two charges' minima. A small v is a vacancy. These missed their lab check: half of 16 in HSE06 were 0.12 to 2.3 eV where the measured activation energy is under 0.09, so a high one doesn't show that the real capture is slow."], "members": [{"member": "F_O", "note": "0 is never the stable charge. HSE06's, DD-r²SCAN's and HISS's rest on an extended curve."}, {"member": "F_O–v_Al", "note": "Its own record has further notes. HSE06's and HISS's rest on an extended curve."}, {"member": "F_O–v_O", "note": "Its own record has further notes. DD-r²SCAN's, HISS's and r²SCAN's rest on an extended curve.", "HISS": 0.0}, {"member": "F_O–H_i", "note": "+1 is never the stable charge. Its own record has further notes."}, {"member": "C_Al–F_O", "note": "Its own record has further notes. In C_Al–F_O(+1), C has left its site. In C_Al–F_O(0), C has left its site.", "r²SCAN": 0.06}, {"member": "C_O–F_O", "note": "Its own record has further notes."}, {"member": "F_O–O_i", "note": "0 is never the stable charge if another defect of the same atoms counts at -1. Its own record has further notes. In F_O–O_i(0), F has left its site. HSE06's, DD-r²SCAN's, HISS's and r²SCAN's rest on an extended curve.", "HSE06": 0.04, "DD-r²SCAN": 0.0}, {"member": "F_O–F_O", "note": "+1 is never the stable charge. HSE06's rests on an extended curve.", "r²SCAN": 0.0}, {"member": "F_O–Mg_Al", "note": "HSE06's is over 2.5."}, {"member": "Ca_Al–F_O", "note": "HSE06's is over 2.5."}, {"member": "F_O–Zn_Al", "note": "HSE06's is over 2.5."}, {"member": "F_O–Ge_Al", "note": "+1 is never the stable charge. DD-r²SCAN's rests on an extended curve."}, {"member": "F_O–Zr_Al", "note": "Its own record has further notes.", "HSE06": 0.0, "r²SCAN": 0.0}]}, {"quantity": "the classical barrier to capturing a hole, in eV, where the level is in the gap and the curves give one under 2.5", "methods_and_checks": ["DFT, in supercells of 120 to 224 sites, with the screened hybrid HSE06, r²SCAN with 1/ε∞ of exact exchange (DD-r²SCAN), the middle-range hybrid HISS and plain r²SCAN. Each has its own band edges and its own curves, along the line between the two charges' minima. A small v is a vacancy. These missed their lab check: half of 16 in HSE06 were 0.12 to 2.3 eV where the measured activation energy is under 0.09, so a high one doesn't show that the real capture is slow."], "members": [{"member": "F_O", "note": "0 is never the stable charge. HSE06's is over 2.5."}, {"member": "F_O–v_Al", "note": "Its own record has further notes. HSE06's is 0.7 to 1.0, by where the extension begins. DD-r²SCAN's and HISS's rest on an extended curve."}, {"member": "F_O–v_O", "note": "Its own record has further notes. HSE06's is over 2.5."}, {"member": "F_O–H_i", "note": "+1 is never the stable charge. Its own record has further notes. r²SCAN's rests on an extended curve.", "r²SCAN": 0.02}, {"member": "C_Al–F_O", "note": "Its own record has further notes. In C_Al–F_O(+1), C has left its site. In C_Al–F_O(0), C has left its site."}, {"member": "C_O–F_O", "note": "Its own record has further notes. DD-r²SCAN's rests on an extended curve."}, {"member": "F_O–O_i", "note": "0 is never the stable charge if another defect of the same atoms counts at -1. Its own record has further notes. In F_O–O_i(0), F has left its site.", "DD-r²SCAN": 0.02}, {"member": "F_O–F_O", "note": "+1 is never the stable charge. HSE06's is over 2.5."}, {"member": "F_O–Mg_Al", "note": "HSE06's, DD-r²SCAN's and HISS's rest on an extended curve."}, {"member": "Ca_Al–F_O", "note": "HSE06's, DD-r²SCAN's, HISS's and r²SCAN's rest on an extended curve.", "HSE06": 0.06, "DD-r²SCAN": 0.0}, {"member": "F_O–Zn_Al", "note": "DD-r²SCAN's, HISS's and r²SCAN's rest on an extended curve.", "HISS": 0.02, "r²SCAN": 0.07}, {"member": "F_O–Ge_Al", "note": "+1 is never the stable charge."}, {"member": "F_O–Zr_Al", "note": "Its own record has further notes. HSE06's is over 2.5."}]}]}